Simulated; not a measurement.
{"material": "amorphous B₁O₁.₀₉N₀.₂₇ on monolayer MoS₂", "family": "amorphous insulators on monolayer channels", "design": {"channel": "MoS2", "host": "B", "guest": null, "share": 0.5, "nitrogen": 0.2}, "what": "one periodic stack of amorphous B₁O₁.₀₉N₀.₂₇ and monolayer MoS₂, with two interfaces", "formula": "Mo12B64H8N18O73S24", "method": "A stack is periodic, with one perfect trigonal prismatic sheet of 12 formula units between the two faces of a film of the insulator. The film was melted and quenched alone by the learned potential PET-MAD, with every mass set to 25 u, and four hydrogens on each face, which extra anions balance (two H₂O in an oxide). Restraints kept it within 21 Å, the anions apart, and each hydrogen on an anion near its face. That potential, with D3's dispersion, laid the sheet on the film and set the stack's height. Then r²SCAN+rVV10 relaxed its atoms for up to about eight steps at Γ, and r²SCAN at one other k-point lined up the sheet and the film's middle by the potentials at their atoms. The insulator's edges are medians over 6 cells of the glass alone, which PET-MAD quenched and r²SCAN relaxed. They are from PBE0 with 1/ε∞ of exact exchange, in one snapshot of PET-MAD's zero-point and 300 K vibrations. The sheet is cut from the 2H crystal, as r²SCAN+rVV10 relaxes that. Its edges are the free sheet's in HSE06, each moved as spin–orbit coupling moves r²SCAN's. The code is our DFT code, but for the crystal, the spin–orbit shifts and the glass's ε∞, which are VASP's.", "check_against_measurements": {"summary": "This method failed its check, against 20 barriers for holes by photoemission on MoS₂ and WS₂ of one or more layers. A change of insulator was 1.31 eV off (root mean square), where 0.5 was allowed and predicting no change gives 1.28. The values were 1.0 eV off, and the worst, one each of TiO₂ and ZnO, 2.5 eV. Three changes of channel on silica were 0.95 eV off, against 0.57. Six conduction edges by internal photoemission were from 0.4 eV too low to 1.4 eV too high. These figures are from before hydrogen was tethered to the anions in the melt. The channel's gap, which the barrier for electrons subtracts, is unchecked, as are the density, the permittivity and the bonds.", "properties": {}}, "caveats": ["The barriers rest on the dipoles of the film's faces, which the potential and the assumed amount of hydrogen set, and the standard errors leave that out. The potential feels no long-range field, and nothing keeps a film unpolarised. So a stack's barriers are for the film's middle, between faces whose own can differ by 2 eV. An insulator that is grown on a sheet may meet it quite differently, and its screening of the sheet's gap isn't included.", "A stack has a gap if r²SCAN gives it over 0.3 eV at its one k-point. The others are averaged in, and the mean is unsound if they are the majority.", "By our own rule, a cell is partly crystallised if its cations' strongest Bragg peak is over half a perfect crystal's. Glassy ones have 0.15 to 0.4 of it, and some lie between.", "The hybrid's gaps of these glasses can miss those of real films by about 2 eV either way. Silica's is 9.9 eV against a measured 8.9 (Afanas'ev and Stesmans, 2000).", "The quick quench leaves defects in some films, such as molecules of water, or silicon with under four anions."], "this_stack": {"electron_barrier_ev": 3.197, "hole_barrier_ev": 3.084, "r2scan_gap_at_one_k_point_ev": 2.118}, "mean_of_all_stacks": {"electron_barrier_ev": 3.092, "hole_barrier_ev": 3.188, "percent_with_a_gap": 93.75}, "partly_crystallised": false, "strongest_bragg_peak_of_the_cations": 0.133, "closest_pair_across_without_hydrogen": {"atoms": "S–O", "angstrom": 2.8}, "hydrogens_on_no_anion": 0, "quench_ps": 14.7, "structure_from_learned_potential": {"lattice_angstrom": [[11.0, 0.0, 0.0], [-5.5, 9.526, 0.0], [0.0, 0.0, 28.115]], "sites_fractional": [["Mo", 0.162, 0.667, 0.0589], ["S", 0.8302, 0.3374, 0.0052], ["S", 0.8282, 0.3337, 0.1148], ["Mo", 0.3283, 0.9994, 0.058], ["S", 0.9952, 0.6662, 0.0037], ["S", 0.9969, 0.6692, 0.1145], ["Mo", 0.1622, 0.1662, 0.0586], ["S", 0.8286, 0.8332, 0.0031], ["S", 0.8284, 0.8328, 0.1137], ["Mo", 0.3288, 0.4998, 0.0589], ["S", 0.9952, 0.1673, 0.0037], ["S", 0.9952, 0.1656, 0.1141], ["Mo", 0.4939, 0.8316, 0.0587], ["S", 0.1618, 0.4998, 0.0038], ["S", 0.163, 0.5011, 0.1145], ["Mo", 0.4953, 0.3335, 0.0587], ["S", 0.1618, 0.0, 0.0029], ["S", 0.1625, 0.9992, 0.1133], ["Mo", 0.6614, 0.6668, 0.0585], ["S", 0.3287, 0.3336, 0.0033], ["S", 0.3285, 0.3328, 0.114], ["Mo", 0.8287, 0.9992, 0.0587], ["S", 0.4942, 0.6656, 0.0034], ["S", 0.4952, 0.6667, 0.1141], ["Mo", 0.662, 0.1672, 0.0591], ["S", 0.3282, 0.8323, 0.0032], ["S", 0.3286, 0.8342, 0.1139], ["Mo", 0.8294, 0.502, 0.0598], ["S", 0.4966, 0.1674, 0.0031], ["S", 0.4938, 0.1657, 0.1137], ["Mo", 0.9956, 0.8333, 0.0585], ["S", 0.6632, 0.5004, 0.0036], ["S", 0.6615, 0.5019, 0.114], ["Mo", 0.9957, 0.3338, 0.0595], ["S", 0.6611, 0.999, 0.004], ["S", 0.6611, 0.999, 0.1139], ["O", 0.4624, 0.7175, 0.5155], ["B", 0.5219, 0.2697, 0.8356], ["B", 0.8523, 0.6828, 0.4524], ["B", 0.3128, 0.7776, 0.3721], ["B", 0.6006, 0.689, 0.2987], ["O", 0.359, 0.4705, 0.5153], ["O", 0.8076, 0.0611, 0.3395], ["B", 0.216, 0.0852, 0.4775], ["O", 0.3522, 0.1356, 0.4667], ["O", 0.1503, 0.4662, 0.818], ["B", 0.7263, 0.1113, 0.3199], ["B", 0.0661, 0.3319, 0.8318], ["O", 0.8897, 0.8033, 0.4286], ["N", 0.3132, 0.1697, 0.5799], ["B", 0.1274, 0.5849, 0.5682], ["O", 0.0555, 0.6399, 0.5468], ["O", 0.3906, 0.1108, 0.3677], ["B", 0.3705, 0.4321, 0.2791], ["B", 0.459, 0.2669, 0.4805], ["O", 0.5926, 0.4183, 0.6334], ["B", 0.5152, 0.8574, 0.5081], ["O", 0.7141, 0.1036, 0.5859], ["B", 0.6321, 0.7651, 0.6734], ["O", 0.6153, 0.2212, 0.8403], ["O", 0.8397, 0.0159, 0.6806], ["N", 0.1547, 0.1248, 0.2165], ["B", 0.0912, 0.2922, 0.6113], ["O", 0.0408, 0.7154, 0.7544], ["B", 0.7879, 0.9554, 0.7251], ["O", 0.8216, 0.2234, 0.6784], ["O", 0.7052, 0.7009, 0.268], ["B", 0.3103, 0.8655, 0.6892], ["B", 0.6374, 0.2835, 0.2327], ["B", 0.6105, 0.3414, 0.6647], ["O", 0.7801, 0.3617, 0.2381], ["B", 0.6323, 0.1149, 0.8226], ["O", 0.7107, 0.1535, 0.4837], ["B", 0.2495, 0.2522, 0.2236], ["O", 0.3881, 0.7745, 0.3337], ["O", 0.6243, 0.5823, 0.7628], ["O", 0.5256, 0.0129, 0.7959], ["B", 0.0452, 0.9951, 0.2235], ["N", 0.8826, 0.8948, 0.3154], ["O", 0.7812, 0.8605, 0.553], ["B", 0.8555, 0.3323, 0.2709], ["O", 0.3582, 0.023, 0.2902], ["B", 0.6293, 0.5581, 0.633], ["O", 0.1684, 0.484, 0.4417], ["N", 0.6784, 0.8106, 0.7221], ["B", 0.8292, 0.042, 0.817], ["O", 0.5053, 0.3756, 0.4503], ["N", 0.6285, 0.2643, 0.6939], ["N", 0.4714, 0.5559, 0.3046], ["B", 0.0163, 0.182, 0.4293], ["B", 0.6063, 0.0575, 0.4548], ["B", 0.2065, 0.5337, 0.6411], ["B", 0.5265, 0.8679, 0.3239], ["B", 0.4269, 0.7612, 0.6494], ["B", 0.4471, 0.1873, 0.5622], ["N", 0.9475, 0.1809, 0.6147], ["B", 0.2312, 0.5786, 0.8472], ["O", 0.5745, 0.6113, 0.4755], ["O", 0.1778, 0.158, 0.5085], ["N", 0.2097, 0.0977, 0.6664], ["N", 0.8614, 0.0337, 0.7667], ["B", 0.0432, 0.1059, 0.8455], ["B", 0.0316, 0.6556, 0.5], ["N", 0.1845, 0.312, 0.5709], ["O", 0.5648, 0.1451, 0.2456], ["B", 0.8402, 0.8172, 0.2688], ["O", 0.5528, 0.9163, 0.4638], ["B", 0.4331, 0.0373, 0.395], ["O", 0.1893, 0.5263, 0.5421], ["B", 0.9925, 0.9378, 0.4383], ["O", 0.622, 0.7894, 0.8949], ["O", 0.34, 0.4979, 0.3873], ["B", 0.2652, 0.1313, 0.6259], ["B", 0.8394, 0.2084, 0.8754], ["N", 0.9343, 0.8737, 0.2303], ["B", 0.4967, 0.0624, 0.284], ["O", 0.1516, 0.107, 0.8686], ["B", 0.1269, 0.0646, 0.7072], ["B", 0.5071, 0.9934, 0.7484], ["N", 0.8002, 0.5199, 0.7833], ["B", 0.2236, 0.2128, 0.5524], ["O", 0.9067, 0.1911, 0.5302], ["B", 0.3884, 0.4926, 0.8794], ["O", 0.9209, 0.6752, 0.4919], ["B", 0.7196, 0.7434, 0.5705], ["O", 0.3508, 0.8942, 0.3985], ["B", 0.0966, 0.8291, 0.7233], ["O", 0.9303, 0.226, 0.4476], ["O", 0.7655, 0.6842, 0.881], ["B", 0.009, 0.139, 0.7647], ["O", 0.6218, 0.0502, 0.7188], ["O", 0.2953, 0.3506, 0.8758], ["B", 0.7734, 0.9266, 0.3282], ["B", 0.5817, 0.0562, 0.5695], ["O", 0.7795, 0.2031, 0.9177], ["B", 0.6607, 0.4903, 0.7849], ["O", 0.1168, 0.9635, 0.4578], ["B", 0.0247, 0.9577, 0.3248], ["O", 0.1463, 0.3929, 0.6468], ["B", 0.6914, 0.1802, 0.6975], ["O", 0.3395, 0.5839, 0.8732], ["O", 0.5567, 0.1066, 0.4202], ["O", 0.2066, 0.6873, 0.848], ["B", 0.2162, 0.4173, 0.4128], ["O", 0.1387, 0.591, 0.6166], ["O", 0.9033, 0.0052, 0.8512], ["O", 0.9968, 0.3944, 0.2658], ["O", 0.5128, 0.2784, 0.5251], ["O", 0.277, 0.3571, 0.3151], ["O", 0.78, 0.0547, 0.2304], ["O", 0.9642, 0.0406, 0.4267], ["O", 0.34, 0.6199, 0.658], ["B", 0.8699, 0.1404, 0.6602], ["O", 0.5251, 0.5407, 0.8902], ["N", 0.6412, 0.6382, 0.6733], ["B", 0.2969, 0.0444, 0.3302], ["O", 0.565, 0.3405, 0.2129], ["B", 0.3644, 0.4775, 0.3421], ["O", 0.1722, 0.8235, 0.6859], ["O", 0.5104, 0.1239, 0.5842], ["O", 0.3815, 0.8551, 0.651], ["O", 0.3961, 0.2014, 0.8595], ["O", 0.1137, 0.6594, 0.463], ["O", 0.0716, 0.9356, 0.7313], ["O", 0.7345, 0.5612, 0.4382], ["O", 0.5078, 0.9328, 0.5456], ["O", 0.5491, 0.3815, 0.8078], ["B", 0.1609, 0.6014, 0.4308], ["B", 0.2868, 0.2245, 0.8675], ["B", 0.9204, 0.6181, 0.7699], ["B", 0.6039, 0.5149, 0.4554], ["B", 0.2433, 0.439, 0.5433], ["N", 0.6278, 0.8192, 0.3221], ["B", 0.8527, 0.1524, 0.575], ["B", 0.4635, 0.6003, 0.5008], ["N", 0.0658, 0.2135, 0.8095], ["O", 0.3443, 0.3829, 0.2326], ["O", 0.0955, 0.1594, 0.7271], ["O", 0.978, 0.3068, 0.8707], ["B", 0.848, 0.187, 0.4872], ["O", 0.7889, 0.2501, 0.3095], ["N", 0.1543, 0.0029, 0.3315], ["O", 0.1467, 0.2742, 0.4108], ["O", 0.1996, 0.6544, 0.3858], ["B", 0.639, 0.6754, 0.8888], ["O", 0.3726, 0.9127, 0.7328], ["O", 0.6523, 0.6149, 0.5874], ["O", 0.5672, 0.8081, 0.6421], ["B", 0.6545, 0.6667, 0.7256], ["N", 0.5757, 0.0152, 0.3135], ["N", 0.7564, 0.1094, 0.8364], ["H", 0.817, 0.0065, 0.2121], ["H", 0.0274, 0.4508, 0.2374], ["H", 0.6238, 0.4375, 0.2039], ["H", 0.7028, 0.0476, 0.2121], ["H", 0.7101, 0.8764, 0.8935], ["H", 0.8417, 0.7794, 0.8781], ["H", 0.6812, 0.1349, 0.9195], ["H", 0.2736, 0.764, 0.8672]]}, "structure_after_r2scan": {"lattice_angstrom": [[11.0, 0.0, 0.0], [-5.5, 9.526, 0.0], [0.0, 0.0, 28.115]], "sites_fractional": [["Mo", 0.1397, 0.6811, 0.06], ["S", 0.8064, 0.3514, 0.0064], ["S", 0.8066, 0.3482, 0.1167], ["Mo", 0.3072, 0.0144, 0.0592], ["S", 0.972, 0.6798, 0.0046], ["S", 0.9748, 0.6833, 0.116], ["Mo", 0.1398, 0.1807, 0.0597], ["S", 0.8065, 0.8481, 0.0043], ["S", 0.8068, 0.8483, 0.1153], ["Mo", 0.3062, 0.5144, 0.0601], ["S", 0.9742, 0.1824, 0.0046], ["S", 0.9738, 0.1805, 0.1157], ["Mo", 0.4726, 0.8473, 0.0598], ["S", 0.1389, 0.5136, 0.0045], ["S", 0.1402, 0.5151, 0.1158], ["Mo", 0.4735, 0.3482, 0.0604], ["S", 0.1397, 0.0142, 0.0037], ["S", 0.1401, 0.0129, 0.114], ["Mo", 0.6394, 0.6817, 0.06], ["S", 0.3073, 0.3481, 0.0045], ["S", 0.3056, 0.347, 0.1155], ["Mo", 0.8073, 0.0151, 0.0598], ["S", 0.4723, 0.6804, 0.0043], ["S", 0.4728, 0.6814, 0.1156], ["Mo", 0.6399, 0.1824, 0.0607], ["S", 0.3062, 0.8468, 0.004], ["S", 0.3067, 0.8483, 0.1152], ["Mo", 0.8065, 0.516, 0.0614], ["S", 0.4748, 0.1829, 0.0044], ["S", 0.4717, 0.1803, 0.1158], ["Mo", 0.973, 0.8473, 0.0595], ["S", 0.6407, 0.5149, 0.005], ["S", 0.6388, 0.5161, 0.1162], ["Mo", 0.973, 0.348, 0.0606], ["S", 0.64, 0.0158, 0.0047], ["S", 0.6396, 0.0139, 0.1154], ["O", 0.448, 0.6934, 0.5199], ["B", 0.5588, 0.2897, 0.8382], ["B", 0.8316, 0.6603, 0.4492], ["B", 0.2962, 0.744, 0.3601], ["B", 0.5734, 0.6478, 0.2919], ["O", 0.326, 0.4514, 0.5027], ["O", 0.7858, 0.0151, 0.3366], ["B", 0.1943, 0.0671, 0.4761], ["O", 0.3275, 0.1183, 0.4617], ["O", 0.1885, 0.4834, 0.8139], ["B", 0.7082, 0.0745, 0.3215], ["B", 0.1108, 0.3514, 0.8309], ["O", 0.8709, 0.7814, 0.4253], ["N", 0.3114, 0.1681, 0.5753], ["B", 0.144, 0.6008, 0.5553], ["O", 0.0868, 0.6711, 0.5338], ["O", 0.3566, 0.0551, 0.3701], ["B", 0.3558, 0.3801, 0.2789], ["B", 0.4384, 0.2485, 0.4736], ["O", 0.5688, 0.4116, 0.6429], ["B", 0.5059, 0.8356, 0.5138], ["O", 0.7117, 0.1056, 0.588], ["B", 0.6571, 0.7808, 0.6768], ["O", 0.6518, 0.2412, 0.8431], ["O", 0.8622, 0.0429, 0.6836], ["N", 0.1308, 0.065, 0.2193], ["B", 0.0932, 0.3058, 0.6072], ["O", 0.0661, 0.7515, 0.7606], ["B", 0.8171, 0.9783, 0.7277], ["O", 0.8289, 0.2421, 0.679], ["O", 0.6784, 0.6536, 0.2627], ["B", 0.3413, 0.8861, 0.6964], ["B", 0.6464, 0.2984, 0.2473], ["B", 0.5992, 0.339, 0.6724], ["O", 0.7871, 0.3625, 0.2575], ["B", 0.6689, 0.1326, 0.8279], ["O", 0.6918, 0.1308, 0.4859], ["B", 0.2285, 0.191, 0.2271], ["O", 0.3631, 0.7418, 0.3195], ["O", 0.6667, 0.6066, 0.7671], ["O", 0.5587, 0.0238, 0.8037], ["B", 0.0262, 0.9321, 0.2233], ["N", 0.8559, 0.8478, 0.3097], ["O", 0.7556, 0.8335, 0.5515], ["B", 0.8505, 0.3165, 0.2892], ["O", 0.3389, 0.9884, 0.2906], ["B", 0.6139, 0.5534, 0.6395], ["O", 0.1282, 0.465, 0.4297], ["N", 0.7134, 0.8312, 0.7241], ["B", 0.865, 0.0611, 0.8199], ["O", 0.4795, 0.3587, 0.4441], ["N", 0.6269, 0.2656, 0.7004], ["N", 0.4463, 0.5156, 0.3001], ["B", 0.9937, 0.1594, 0.4271], ["B", 0.5866, 0.0307, 0.458], ["B", 0.2339, 0.5627, 0.6301], ["B", 0.5049, 0.8349, 0.3142], ["B", 0.453, 0.7795, 0.6509], ["B", 0.4396, 0.1765, 0.5559], ["N", 0.9503, 0.1961, 0.6147], ["B", 0.2797, 0.6033, 0.8378], ["O", 0.5534, 0.5947, 0.4711], ["O", 0.1612, 0.1434, 0.5071], ["N", 0.2361, 0.1236, 0.6658], ["N", 0.8944, 0.0548, 0.7693], ["B", 0.0815, 0.1263, 0.8476], ["B", 0.0285, 0.6566, 0.4896], ["N", 0.1793, 0.3078, 0.5669], ["O", 0.5499, 0.1639, 0.2593], ["B", 0.8163, 0.7644, 0.2645], ["O", 0.5365, 0.8917, 0.4691], ["B", 0.4151, 0.9915, 0.3946], ["O", 0.1481, 0.4943, 0.5321], ["B", 0.9727, 0.9154, 0.4368], ["O", 0.6598, 0.8163, 0.8975], ["O", 0.3085, 0.4768, 0.3804], ["B", 0.2765, 0.1413, 0.6231], ["B", 0.8861, 0.2356, 0.8771], ["N", 0.9156, 0.8078, 0.2274], ["B", 0.4832, 0.0477, 0.2872], ["O", 0.1895, 0.1342, 0.8734], ["B", 0.158, 0.0958, 0.7074], ["B", 0.536, 0.0078, 0.7562], ["N", 0.8351, 0.5298, 0.7836], ["B", 0.216, 0.2058, 0.5495], ["O", 0.8968, 0.183, 0.5301], ["B", 0.434, 0.5202, 0.8759], ["O", 0.9024, 0.6508, 0.4877], ["B", 0.6892, 0.7223, 0.5725], ["O", 0.3621, 0.8499, 0.3927], ["B", 0.1298, 0.8617, 0.7285], ["O", 0.906, 0.1989, 0.4469], ["O", 0.8091, 0.7199, 0.8794], ["B", 0.0415, 0.1603, 0.7656], ["O", 0.6496, 0.0684, 0.7262], ["O", 0.3387, 0.3782, 0.8759], ["B", 0.7487, 0.8829, 0.3215], ["B", 0.5793, 0.047, 0.5702], ["O", 0.8319, 0.2405, 0.9197], ["B", 0.6988, 0.509, 0.7873], ["O", 0.0921, 0.9401, 0.4598], ["B", 0.9969, 0.9088, 0.3222], ["O", 0.1526, 0.4219, 0.6367], ["B", 0.7026, 0.1934, 0.7019], ["O", 0.3894, 0.612, 0.8639], ["O", 0.5307, 0.0722, 0.4231], ["O", 0.2641, 0.7173, 0.833], ["B", 0.1836, 0.3966, 0.4055], ["O", 0.1942, 0.6365, 0.6006], ["O", 0.9418, 0.0249, 0.8531], ["O", 0.9928, 0.3773, 0.2893], ["O", 0.5008, 0.2603, 0.5168], ["O", 0.2676, 0.3091, 0.3167], ["O", 0.7745, 0.0473, 0.2301], ["O", 0.9471, 0.0193, 0.4246], ["O", 0.3608, 0.637, 0.6529], ["B", 0.881, 0.1611, 0.6617], ["O", 0.5691, 0.5697, 0.8894], ["N", 0.655, 0.6479, 0.6775], ["B", 0.2695, 0.9966, 0.3305], ["O", 0.5984, 0.3722, 0.2226], ["B", 0.3415, 0.4417, 0.3385], ["O", 0.2041, 0.8481, 0.6922], ["O", 0.5019, 0.1128, 0.5781], ["O", 0.413, 0.876, 0.6585], ["O", 0.4324, 0.222, 0.8619], ["O", 0.0908, 0.6533, 0.4481], ["O", 0.1123, 0.9734, 0.7349], ["O", 0.7122, 0.54, 0.4354], ["O", 0.5112, 0.9126, 0.5526], ["O", 0.5859, 0.4018, 0.8105], ["B", 0.1296, 0.5856, 0.4169], ["B", 0.3256, 0.2492, 0.8698], ["B", 0.9508, 0.6405, 0.7727], ["B", 0.5804, 0.4966, 0.4506], ["B", 0.2167, 0.42, 0.534], ["N", 0.6025, 0.7819, 0.3123], ["B", 0.8501, 0.156, 0.5762], ["B", 0.4413, 0.581, 0.4964], ["N", 0.1089, 0.2303, 0.8101], ["O", 0.3272, 0.3211, 0.234], ["O", 0.1199, 0.1876, 0.725], ["O", 0.0255, 0.3296, 0.8704], ["B", 0.8307, 0.1686, 0.4878], ["O", 0.7716, 0.2168, 0.3221], ["N", 0.1251, 0.9496, 0.3311], ["O", 0.1213, 0.254, 0.4075], ["O", 0.1685, 0.6329, 0.3711], ["B", 0.681, 0.7057, 0.8887], ["O", 0.401, 0.9297, 0.7405], ["O", 0.6185, 0.5981, 0.5927], ["O", 0.5939, 0.8255, 0.6456], ["B", 0.6849, 0.6859, 0.7294], ["N", 0.5603, 0.9856, 0.3094], ["N", 0.7959, 0.1314, 0.8404], ["H", 0.8503, 0.0377, 0.2172], ["H", 0.0343, 0.4492, 0.2653], ["H", 0.6674, 0.4704, 0.2195], ["H", 0.7143, 0.0332, 0.2031], ["H", 0.7466, 0.9048, 0.8981], ["H", 0.8819, 0.8171, 0.8763], ["H", 0.7326, 0.1765, 0.9222], ["H", 0.3368, 0.7992, 0.8488]]}, "definitions": "The barrier for holes is the channel's valence edge less the insulator's, and that for electrons is the insulator's conduction edge less the channel's. By our own rule, the glass's valence edge passes over one filled level for every 20 anions, which in oxides usually puts it 0.2 to 0.7 eV under the highest, and with nitrogen can put it further. Its conduction edge passes over up to as many empty levels that are spread over fewer than ten atoms.", "run_times": ["r²SCAN and HSE06 on the channel in our DFT code, 2 runs (3 to 12 atoms): 8 to 30 s each on 16 vCPUs (AMD EPYC, Intel Xeon).", "melt, quench and vibrations of the glass with PET-MAD, 6 runs (137 atoms): 1,628 to 3,449 s each on 4 vCPUs (AMD EPYC, Intel Xeon).", "r²SCAN relaxation of the glass in our DFT code, 6 runs (137 atoms): 357 to 791 s each on 16 vCPUs (AMD EPYC, Intel Xeon).", "levels of the glass in our DFT code, once with HSE06 and twice with dielectric-dependent PBE0, 6 runs (137 atoms): 206 to 301 s each on 16 vCPUs (AMD EPYC).", "melt and quench of the film with PET-MAD, 16 runs (163 atoms): 1,850 to 3,178 s each on 4 vCPUs (AMD EPYC).", "relaxation of the sheet on the film with PET-MAD and D3, 16 runs (199 atoms): 278 to 2,195 s each on 4 vCPUs (AMD EPYC, Intel Xeon).", "r²SCAN+rVV10 relaxation of the stack in our DFT code, 16 runs (199 atoms): 59 to 230 s each on 16 vCPUs (AMD EPYC, Intel Xeon)."]}